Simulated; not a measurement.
{"series": "Core levels after a step on α-cristobalite SiO₂(101) with 4.9 single silanols per nm²: first M(C₅H₅)(NMe₂)₃ binds at O–H and loses NMe₂ as HNMe₂; and in this step O₃ enters a C–H bond of the grafted group's NMe₂", "what_changes": "the central atom M", "about": "These values are gathered from the members' own records, and the series may have further members that aren't given here. A pair of members is compared in the methods that have both. The methods disagree on it if two put it in opposite orders, each by more than any stated margin, and it's otherwise too close to tell if one is within that margin. Signs are counted likewise. A percentage is null where the mean size is within the margin. Agreement between methods doesn't show that they're right.", "quantities": [{"quantity": "O 1s binding energy from the clean face's vacuum level, in eV", "methods_and_checks": ["Plane-wave PAW DFT in VASP 6.6.1, as the difference of total energies with and without a core hole, corrected on a surface for the hole's periodic images. Each functional takes the same structure, which r²SCAN+rVV10 in our DFT code relaxed, mostly from a learned potential's proposal. Each element's binding energies are tied to one measured line, so the functionals' agreement on their size shows little, and it's their changes between members that test them. The runs have a frozen core, and on our test molecules r²SCAN's 2p shifts of Al, Si, P and S were on average 6 to 7% larger than all-electron PySCF's, by up to 0.6 eV, and some metals' were off by as large a share or more. A small shift whose initial- and final-state parts nearly cancel can be off by a larger one. A member with unlike atoms of an element gives the sort that its note names. Unless the quantity names an element, that atom can be of another element from one member to the next, as the one that binds comes first. Outside metals each face has its own zero, its vacuum level, so a change of binding energy between faces includes that of their potentials, and spectra wouldn't show it as it stands. Members can differ in their site and coverage, and their own records have the known errors."], "members": [{"member": "Hf", "note": "1s of O in C9H17HfN2O3, bonded to 2 O; its own record has a doubt; its sort is unchecked against measurements. Its energy was slow to settle, probably as electrons drifted into a level that the hole pulls down, so every functional's value may include some or all of that transfer.", "r²SCAN": 540.7, "HSE06": 540.86, "PBEsol": 540.76}, {"member": "Zr", "note": "1s of O in C9H17N2O3Zr, bonded to 2 O; its own record has a doubt; its sort is unchecked against measurements. Its energy was slow to settle, probably as electrons drifted into a level that the hole pulls down, so every functional's value may include some or all of that transfer.", "r²SCAN": 540.67, "HSE06": 540.84, "PBEsol": 540.73}], "agreement": {"margin": 0.1, "all methods": {"on_each_member's_sign": {"agree": 2, "disagree": 0}, "on_each_pair's_order": {"agree": 0, "disagree": 0, "too_close_to_tell": 1}}, "HSE06 against r²SCAN": {"on_each_member's_sign": {"agree": 2, "disagree": 0}, "on_each_pair's_order": {"agree": 0, "disagree": 0, "too_close_to_tell": 1}, "mean_difference": 0.165, "mean_absolute_difference_as_percent_of_the_mean_size": 0.0, "mean_absolute_difference_in_changes_between_members_as_percent_of_their_mean_size": null}, "PBEsol against r²SCAN": {"on_each_member's_sign": {"agree": 2, "disagree": 0}, "on_each_pair's_order": {"agree": 0, "disagree": 0, "too_close_to_tell": 1}, "mean_difference": 0.06, "mean_absolute_difference_as_percent_of_the_mean_size": 0.0, "mean_absolute_difference_in_changes_between_members_as_percent_of_their_mean_size": null}}}, {"quantity": "N 1s binding energy from the clean face's vacuum level, in eV", "methods_and_checks": ["Plane-wave PAW DFT in VASP 6.6.1, as the difference of total energies with and without a core hole, corrected on a surface for the hole's periodic images. Each functional takes the same structure, which r²SCAN+rVV10 in our DFT code relaxed, mostly from a learned potential's proposal. Each element's binding energies are tied to one measured line, so the functionals' agreement on their size shows little, and it's their changes between members that test them. The runs have a frozen core, and on our test molecules r²SCAN's 2p shifts of Al, Si, P and S were on average 6 to 7% larger than all-electron PySCF's, by up to 0.6 eV, and some metals' were off by as large a share or more. A small shift whose initial- and final-state parts nearly cancel can be off by a larger one. A member with unlike atoms of an element gives the sort that its note names. Unless the quantity names an element, that atom can be of another element from one member to the next, as the one that binds comes first. Outside metals each face has its own zero, its vacuum level, so a change of binding energy between faces includes that of their potentials, and spectra wouldn't show it as it stands. Members can differ in their site and coverage, and their own records have the known errors."], "members": [{"member": "Hf", "note": "1s of N in C9H17HfN2O3, bonded to 2 C and Hf; its sort is unchecked against measurements", "r²SCAN": 403.66, "HSE06": 403.72, "PBEsol": 403.83}, {"member": "Zr", "note": "1s of N in C9H17N2O3Zr, bonded to 2 C and Zr; its sort is unchecked against measurements", "r²SCAN": 403.57, "HSE06": 403.64, "PBEsol": 403.74}], "agreement": {"margin": 0.1, "all methods": {"on_each_member's_sign": {"agree": 2, "disagree": 0}, "on_each_pair's_order": {"agree": 0, "disagree": 0, "too_close_to_tell": 1}}, "HSE06 against r²SCAN": {"on_each_member's_sign": {"agree": 2, "disagree": 0}, "on_each_pair's_order": {"agree": 0, "disagree": 0, "too_close_to_tell": 1}, "mean_difference": 0.065, "mean_absolute_difference_as_percent_of_the_mean_size": 0.0, "mean_absolute_difference_in_changes_between_members_as_percent_of_their_mean_size": null}, "PBEsol against r²SCAN": {"on_each_member's_sign": {"agree": 2, "disagree": 0}, "on_each_pair's_order": {"agree": 0, "disagree": 0, "too_close_to_tell": 1}, "mean_difference": 0.17, "mean_absolute_difference_as_percent_of_the_mean_size": 0.0, "mean_absolute_difference_in_changes_between_members_as_percent_of_their_mean_size": null}}}, {"quantity": "C 1s binding energy from the clean face's vacuum level, in eV", "methods_and_checks": ["Plane-wave PAW DFT in VASP 6.6.1, as the difference of total energies with and without a core hole, corrected on a surface for the hole's periodic images. Each functional takes the same structure, which r²SCAN+rVV10 in our DFT code relaxed, mostly from a learned potential's proposal. Each element's binding energies are tied to one measured line, so the functionals' agreement on their size shows little, and it's their changes between members that test them. The runs have a frozen core, and on our test molecules r²SCAN's 2p shifts of Al, Si, P and S were on average 6 to 7% larger than all-electron PySCF's, by up to 0.6 eV, and some metals' were off by as large a share or more. A small shift whose initial- and final-state parts nearly cancel can be off by a larger one. A member with unlike atoms of an element gives the sort that its note names. Unless the quantity names an element, that atom can be of another element from one member to the next, as the one that binds comes first. Outside metals each face has its own zero, its vacuum level, so a change of binding energy between faces includes that of their potentials, and spectra wouldn't show it as it stands. Members can differ in their site and coverage, and their own records have the known errors."], "members": [{"member": "Hf", "note": "1s of C in C9H17HfN2O3, bonded to 3 H and N; its sort is unchecked against measurements", "r²SCAN": 291.27, "HSE06": 291.3, "PBEsol": 291.21}, {"member": "Zr", "note": "1s of C in C9H17N2O3Zr, bonded to 3 H and N; its sort is unchecked against measurements", "r²SCAN": 291.26, "HSE06": 291.29, "PBEsol": 291.2}], "agreement": {"margin": 0.1, "all methods": {"on_each_member's_sign": {"agree": 2, "disagree": 0}, "on_each_pair's_order": {"agree": 0, "disagree": 0, "too_close_to_tell": 1}}, "HSE06 against r²SCAN": {"on_each_member's_sign": {"agree": 2, "disagree": 0}, "on_each_pair's_order": {"agree": 0, "disagree": 0, "too_close_to_tell": 1}, "mean_difference": 0.03, "mean_absolute_difference_as_percent_of_the_mean_size": 0.0, "mean_absolute_difference_in_changes_between_members_as_percent_of_their_mean_size": null}, "PBEsol against r²SCAN": {"on_each_member's_sign": {"agree": 2, "disagree": 0}, "on_each_pair's_order": {"agree": 0, "disagree": 0, "too_close_to_tell": 1}, "mean_difference": -0.06, "mean_absolute_difference_as_percent_of_the_mean_size": 0.0, "mean_absolute_difference_in_changes_between_members_as_percent_of_their_mean_size": null}}}, {"quantity": "shift from the substrate's own line, of a surface atom that the species has changed, in eV", "methods_and_checks": ["Plane-wave PAW DFT in VASP 6.6.1, as the difference of total energies with and without a core hole, corrected on a surface for the hole's periodic images. Each functional takes the same structure, which r²SCAN+rVV10 in our DFT code relaxed, mostly from a learned potential's proposal. Each element's binding energies are tied to one measured line, so the functionals' agreement on their size shows little, and it's their changes between members that test them. The runs have a frozen core, and on our test molecules r²SCAN's 2p shifts of Al, Si, P and S were on average 6 to 7% larger than all-electron PySCF's, by up to 0.6 eV, and some metals' were off by as large a share or more. A small shift whose initial- and final-state parts nearly cancel can be off by a larger one. A member with unlike atoms of an element gives the sort that its note names. Unless the quantity names an element, that atom can be of another element from one member to the next, as the one that binds comes first. Outside metals each face has its own zero, its vacuum level, so a change of binding energy between faces includes that of their potentials, and spectra wouldn't show it as it stands. Members can differ in their site and coverage, and their own records have the known errors."], "members": [{"member": "Hf", "note": "1s of surface O bonded to Si, and to Hf of the species; its sort is unchecked against measurements", "r²SCAN": -1.3, "HSE06": -1.31, "PBEsol": -1.24}, {"member": "Zr", "note": "1s of surface O bonded to Si, and to Zr of the species; its sort is unchecked against measurements", "r²SCAN": -1.47, "HSE06": -1.48, "PBEsol": -1.41}], "agreement": {"margin": 0.1, "all methods": {"on_each_member's_sign": {"agree": 2, "disagree": 0}, "on_each_pair's_order": {"agree": 1, "disagree": 0}}, "HSE06 against r²SCAN": {"on_each_member's_sign": {"agree": 2, "disagree": 0}, "on_each_pair's_order": {"agree": 1, "disagree": 0}, "mean_difference": -0.01, "mean_absolute_difference_as_percent_of_the_mean_size": 0.7, "mean_absolute_difference_in_changes_between_members_as_percent_of_their_mean_size": 0.0}, "PBEsol against r²SCAN": {"on_each_member's_sign": {"agree": 2, "disagree": 0}, "on_each_pair's_order": {"agree": 1, "disagree": 0}, "mean_difference": 0.06, "mean_absolute_difference_as_percent_of_the_mean_size": 4.3, "mean_absolute_difference_in_changes_between_members_as_percent_of_their_mean_size": 0.0}}}]}